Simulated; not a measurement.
{"formula": "K3Ca2RuO6", "space_group": "C2/m", "property": "electric field gradients and quadrupole couplings", "method": {"name": "r²SCAN", "program": "dft", "known_error": "In our tests on 74 crystals, none a known magnet or with a U, 83 quadrupole couplings lay typically 10% from the measured ones, but small ones can be far off, and in four salts with nearly degenerate d orbitals Fe's Mössbauer splittings were mostly 1.6 to 3 times too large."}, "notes": ["The gradients are for atoms at rest. Vzz is the tensor's principal value of largest size. A coupling is the size of eQVzz/h, for the isotope's tabulated quadrupole moment Q (Stone, IAEA, INDC(NDS)-0833, 2021). A site's number counts its element's sites in the structure's order.", "The gradients are those of the magnetic state, whose order, uneven filling of the orbitals or slight distortion can give a site a gradient or an asymmetry that the structure's symmetry forbids. Where it makes a site's atoms differ, the largest is given. An NQR line leaves out the hyperfine field of that order, which would split it.", "The remaining notes are on the crystal's structure and ground state.", "r²SCAN can choose the wrong magnetic order, or give one to a crystal that really has none."], "caution": "The crystal's structure or ground state is in some doubt; see the notes after the results.", "structure": {"cell": {"a": 5.783, "b": 10.006, "c": 6.364, "beta": 107.72}, "sites": [["K", "2a", 0, 0, 0], ["K", "4g", 0, 0.3317, 0], ["Ca", "4h", 0, 0.1666, 0.5], ["Ru", "2d", 0, 0.5, 0.5], ["O", "4i", 0.274, 0, 0.6848], ["O", "8j", 0.2059, 0.3558, 0.6843]], "relaxed_in": "r²SCAN", "starting_structure": "a calculated one from the Alexandria database"}, "values": {"sites": {"K1": {"Vzz_1e21_V_per_m2": -6.68, "asymmetry": 0.19, "Vzz_axis": "at 34° to its shortest bond (to O)", "isotope": "39K", "quadrupole_coupling_size_MHz": 9.74, "highest_NQR_line_MHz": 4.9}, "K2": {"Vzz_1e21_V_per_m2": -5.42, "asymmetry": 0.11, "Vzz_axis": "at 31° to its shortest bond (to O)", "isotope": "39K", "quadrupole_coupling_size_MHz": 7.9, "highest_NQR_line_MHz": 3.96}, "Ca": {"Vzz_1e21_V_per_m2": 3.58, "asymmetry": 0.03, "isotope": "43Ca", "quadrupole_coupling_size_MHz": 3.53, "highest_NQR_line_MHz": 0.757}, "Ru": {"Vzz_1e21_V_per_m2": 0.62, "asymmetry": 0.05, "isotope": "101Ru", "quadrupole_coupling_size_MHz": 6.85, "highest_NQR_line_MHz": 2.05}, "O1": {"Vzz_1e21_V_per_m2": 7.64, "asymmetry": 0.03, "isotope": "17O", "quadrupole_coupling_size_MHz": 4.73, "highest_NQR_line_MHz": 1.42}, "O2": {"Vzz_1e21_V_per_m2": 7.65, "asymmetry": 0.02, "isotope": "17O", "quadrupole_coupling_size_MHz": 4.73, "highest_NQR_line_MHz": 1.42}}}, "ground_state": {"method": "r²SCAN", "program": "dft", "energy_above_hull_meV_per_atom": 0, "magnetic_order": "antiferromagnetic"}, "notes_on_the_results": {"notes": ["The remaining notes are on the crystal's structure and ground state.", "Without a U, the gap in r²SCAN of a compound with moments on an open d shell can be several times too narrow.", "The ground state leaves out spin–orbit coupling, which is strong on Ru, and can change or remove the moments, and with them the order and any gap."]}, "run_times": {"this_property": ["r²SCAN single point with electric field gradients (24 atoms, 120 k-points, spin-polarised): 32 s on 16 vCPUs (Intel Xeon)."]}}